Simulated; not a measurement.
{"formula": "MnPd9Sb2", "space_group": "P4/mmm", "property": "magnetic moments under pressure", "method": {"name": "r²SCAN, from cells of slightly less and more volume with the shape and atoms relaxed, at 0 K", "program": "dft", "known_error": "In our tests of r²SCAN on three strongly magnetic metals, the net moment's fall with pressure was within 12% of the measured one in two of them, but three times too small in YFe₂, and in 29 crystals whose d ln m/d ln V was 1 or more, another meta-GGA found no magnetic order in half, and typically differed by a factor of two in the rest."}, "notes": ["The values leave out spin–orbit coupling.", "The remaining notes are on the crystal's structure and ground state.", "r²SCAN can give a metal moments that are too large, or that the real one lacks, and can choose the wrong order."], "caution": "The crystal's structure or ground state is in some doubt; see the notes after the results.", "structure": {"cell": {"a": 3.984, "c": 11.929}, "sites": [["Mn", "1a", 0, 0, 0], ["Pd", "1c", 0.5, 0.5, 0], ["Pd", "2e", 0, 0.5, 0.5], ["Pd", "2h", 0.5, 0.5, 0.3346], ["Pd", "4i", 0, 0.5, 0.1623], ["Sb", "2g", 0, 0, 0.3234]], "relaxed_in": "r²SCAN", "starting_structure": "a calculated one from the Alexandria database"}, "values": {"log_moment_slope_with_log_volume": 0.13, "hydrostatic_bulk_modulus_GPa": 162}, "ground_state": {"method": "r²SCAN", "program": "dft", "energy_above_hull_meV_per_atom": 17, "magnetic_order": "antiferromagnetic", "kind_of_order_is_decided_in_this_method": false}, "notes_on_the_results": {"notes": ["With 2% less and more volume (steps of 0.02 in ln V), and the shape and atoms relaxed, in the same magnetic order, the pressure changes by +3.41 and −3.06 GPa, which is a bulk modulus of 162 GPa. Each 1% of volume changes a by 0.33% and c by 0.35%.", "The integral of the spin density's size, which is 0.43 μB per atom, changes by −0.26% when squeezed and by +0.24% when stretched, so d ln m/d ln V is 0.13.", "The remaining notes are on the crystal's structure and ground state.", "The magnetic order is undecided, since the lowest states are too close to rank with confidence."]}, "run_times": {"this_property": ["r²SCAN relaxation in a fixed cell, 5 runs (24 atoms, 324 k-points, spin-polarised): from 53 s (2 steps) to 2.3 min (3 steps) on 16 vCPUs (Intel Xeon), summing to 7.8 min."]}}